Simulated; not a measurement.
{"title": "On HfF₄(100), Al(CH₃)₃ hands one CH₃ to one Hf atom that has 2 already, and leaves with one of the surface's halogen atoms", "sort": "barrier of a ligand exchange", "process": "A model of a step in thermal atomic layer etching. Materials and reagents are varied systematically, so this pair needn't be a known or workable etch.", "equation": "F* + Al(CH₃)₃ → CH₃* + AlF(CH₃)₂", "notation": "A star marks what is bound to the surface. Each gas is the one written molecule, though some would condense or form dimers, as those of Al and Ga do strongly.", "surface": "HfF₄(100). The reacting atom is one of the top Hf atoms, chosen for its low coordination. Before any exchange it has 6 F as neighbours, of which 1 F is terminal. Only paths that hand the ligand to that atom were searched. It already carries 2 CH₃ in place of as many of the surface's F, in the lowest form that a search with the potential and DFT's relaxations found.", "series": [{"series": "On fluorides and fluorinated surfaces, Al(CH₃)₃ hands one CH₃ to a metal atom that has 2 already, and leaves with one of the surface's halogen atoms", "what_changes": "the surface", "here": "HfF₄(100)"}, {"series": "On HfF₄(100), Al(CH₃)₃ hands one CH₃ after another to one Hf atom", "what_changes": "the number that the atom has already", "here": 2}], "method": {"slab": "The slab was cut from the crystal, at r²SCAN+rVV10's lattice, as a stoichiometric and nonpolar one whose ending the learned potential PET-MAD chose. Both its sides were relaxed in r²SCAN+rVV10 before its lowest atoms were held. For this record DFT relaxed all but the 54 held atoms of the slab's 166 (Hf₃₂C₂H₆F₁₂₆), in a periodic cell of 12.51 by 12.51 Å at 104° (1.52 nm²) that is 30 Å high.", "dft": "Plane-wave PAW DFT, with a cutoff of 570 eV (around which the plane waves fade out), the Γ point alone, Gaussian smearing of 0.02 eV and a dipole correction. Each gas is one molecule in a box, at the same cutoff. Structures were converged on r²SCAN+rVV10's own forces, to 0.03 eV/Å unless a doubt says otherwise, by our optimiser, in which a learned potential only chooses the next point. Each energy is then a single point with a search for lower electronic states, magnetic ones included. The values in HSE06-D3(BJ), rev-vdW-DF2, RPBE and ωB97M-V are such single points on r²SCAN+rVV10's structures, and not those methods' own minima or saddles. RPBE has no dispersion term, so can put a state that dispersion binds, as it does a large adsorbed molecule, far too high.", "search": "Paths were searched with the potential PET-MAD (PET-MAD-S 1.6, learned from r²SCAN without spin), with D3(BJ) added. From 48 choices of reacting atoms it relaxed 223 poses with the bonds half made, tried to climb from 38 of them to saddles, and drove the bonds from 20 other starts, and found 16 paths, repeats included. The choices were of these sorts: Al goes to a bridging F of the same Hf atom; Al goes to a terminal F that isn't bonded to that Hf atom; Al goes to a bridging F that isn't bonded to that Hf atom. 3 of the lowest paths were then tried in the DFT run that was kept. The record gives one that runs downhill from the gas if there is one, and otherwise the lowest, preferring those without side reactions. Each saddle has a negative curvature in DFT, and was followed down on both sides. A lower path, or another reaction altogether, may exist. Any barrier between the gas and the path's start wasn't searched for in DFT. Where a path's products lie above its saddle, it was ranked mostly by their energy in the potential. The potential also searched for deeper bound states, from about 30 starts in which the ligand had already passed. By the potential, none was deep enough for its rise to the products to exceed the path's largest.", "zero_point_terms": "They are harmonic, from the vibrations of 17 atoms at and around the reacting bonds, with all the others held.", "warnings": "The optimiser's points go through the program's interface for dynamics, which can warn of a trajectory's energy whenever the search jumps to an unrelated structure. A real change of electronic state at a given structure shows against its single point, and is then listed as a doubt."}, "known_errors": ["This sort missed our check against the temperatures at which chlorosilanes begin to exchange Cl for F on fluoride powders, which tests only an order. Over 14 cases, the path's highest point over the free reagent in r²SCAN+rVV10 put 16 of 22 like pairs (73%) in the measured order, where the mark was 75% and chance gives 50%. No other reagent or sort of surface was tested. Si(CH₃)₄, which doesn't react, lay above SiCl₄ on 5 of the 5 fluorides that have both values, where the mark was 5 of 6. No single step's measured barrier was found.", "A search with twice the effort and another seed led DFT to a highest saddle or a product over 0.1 eV lower in 8 of 28 repeated cases (by up to 1.19 eV), and to another sort of outcome in 3. On bare oxides alone, it found a lower one in 4 of 7. A finer k-mesh changed 14 cases' energies by 0.003 eV on average (0.4% of their mean size), and by at most 0.01.", "Molecules and crystals passed our check of the changes between like cases, against measured or tabulated enthalpies, which include the vibrations that these energies lack. r²SCAN+rVV10's mean errors, with their shares of the enthalpies' mean size, were 0.17 eV (5%) for 19 sublimations of halides, 0.10 eV (9%) for 13 gaseous dimers and adducts, 0.31 eV (33%) for 9 gas reactions that each exchange two to four F for Cl (half of it from InF₃ alone) and 0.33 eV (35%) for 4 reactions that form gaseous acetylacetonates. In the first two groups its values mostly lie above the enthalpies. On r²SCAN+rVV10's structures the four shares were 4, 8, 50 and 52% in HSE06-D3(BJ); 11, 10, 39 and 46% in rev-vdW-DF2; 43, 42, 41 and 53% in RPBE; 4, 5, 35 and 24% in ωB97M-V.", "Energies are electronic ones, extrapolated to no smearing, with no zero-point, thermal or entropy terms and no spin–orbit coupling. They hold for this slab and coverage, and the slab's size wasn't varied for this case."], "doubts": ["Some of these results are doubtful; see the notes after them."], "reacting_bonds": {"site_and_mechanism": "Al goes to a bridging F that isn't bonded to that Hf atom", "bonds_to_form": ["C172–Hf30", "Al167–F138"], "bonds_to_break": ["Al167–C172"]}, "outcome": "One saddle was found on the path. After that the atoms had to be dragged into the product's bonding, and fell out of it when they were let go, so the path's end is no minimum. The step's largest rise is from the adsorbed complex to the products apart.", "values": [{"quantity": "barrier, for a part of the step", "definition": "The energy of the saddle less that of the adsorbed complex. The path itself starts 0.60 eV above the latter, and no barrier between those two was calculated.", "eV": {"r²SCAN+rVV10": 1.78, "HSE06-D3(BJ)": 1.81, "rev-vdW-DF2": 1.65, "RPBE": 1.76, "ωB97M-V": 1.77}, "agreement": "The slab's 4 methods with dispersion span 0.16 eV, or 9% of r²SCAN+rVV10's value.", "zero_point_term_to_add_eV": {"r²SCAN+rVV10": 0.0}}, {"quantity": "saddle's energy from the gas, for a part of the step", "definition": "The energy of the saddle less that of the reactants apart. It's negative where the saddle lies below the gas's level.", "eV": {"r²SCAN+rVV10": 0.37, "HSE06-D3(BJ)": 0.51, "rev-vdW-DF2": 0.59, "RPBE": 1.83, "ωB97M-V": 0.39}, "agreement": "The slab's 4 methods with dispersion agree on the sign, and span 0.22 eV, or 59% of r²SCAN+rVV10's value. RPBE, without dispersion, has the same sign as r²SCAN+rVV10.", "zero_point_term_to_add_eV": {"r²SCAN+rVV10": 0.1}}, {"quantity": "largest rise", "definition": "Each method's own largest rise from one state to a later one, between the reactants and the products, among the states that it calculated. In r²SCAN+rVV10 it's from the adsorbed complex to the products apart.", "eV": {"r²SCAN+rVV10": 2.78, "HSE06-D3(BJ)": 2.63, "rev-vdW-DF2": 2.26, "RPBE": 1.83, "ωB97M-V": 2.74}, "agreement": "The slab's 4 methods with dispersion span 0.52 eV, or 19% of r²SCAN+rVV10's value.", "zero_point_term_to_add_eV": {"r²SCAN+rVV10": -0.07}}, {"quantity": "adsorption energy", "definition": "The energy of the adsorbed complex less that of the reactants apart. It's negative where the gas binds. That state is a chemically bound adduct, with Al167–F139 formed. Only places near the reacting sites were searched.", "eV": {"r²SCAN+rVV10": -1.41, "HSE06-D3(BJ)": -1.3, "rev-vdW-DF2": -1.07, "RPBE": 0.07, "ωB97M-V": -1.38}, "agreement": "The slab's 4 methods with dispersion agree on the sign, and span 0.34 eV, or 24% of r²SCAN+rVV10's value. RPBE, without dispersion, has the opposite sign to r²SCAN+rVV10.", "zero_point_term_to_add_eV": {"r²SCAN+rVV10": 0.1}}, {"quantity": "reaction energy", "definition": "The energy of the products apart less that of the reactants apart. It's negative where the step releases energy. The surface after was relaxed from this path's end, and may not be in its lowest form.", "eV": {"r²SCAN+rVV10": 1.37, "HSE06-D3(BJ)": 1.33, "rev-vdW-DF2": 1.19, "RPBE": 1.19, "ωB97M-V": 1.36}, "agreement": "The slab's 4 methods with dispersion agree on the sign, and span 0.18 eV, or 13% of r²SCAN+rVV10's value. RPBE, without dispersion, has the same sign as r²SCAN+rVV10.", "zero_point_term_to_add_eV": {"r²SCAN+rVV10": 0.03}}, {"quantity": "reaction energy once the surface has settled", "definition": "The same equation's energy, with the surface after in the lowest form that a separate search found for the ligand on that atom. It was relaxed by DFT, at a cutoff of 570 eV throughout, and no path to it was calculated. This record's doubts don't cover that form. With 3 CH₃, a form with a ligand on a neighbouring atom may lie lower. r²SCAN+rVV10 chose that product, and in RPBE the path's own is lower.", "eV": {"r²SCAN+rVV10": 0.96, "rev-vdW-DF2": 0.96, "RPBE": 1.29, "HSE06-D3(BJ)": 0.94, "ωB97M-V": 0.97}, "agreement": "The slab's 4 methods with dispersion agree on the sign, and span 0.03 eV, or 3% of r²SCAN+rVV10's value. RPBE, without dispersion, has the same sign as r²SCAN+rVV10."}], "notes": ["Once the gas had left, the ligand moved to another atom, from Hf30 to Hf24.", "Where two minima follow each other on the path, the saddle between them wasn't located. They can differ in conformation or in bonding.", "The first search's path had its top at +0.37 eV from the reactants apart in r²SCAN+rVV10, and a saddle at which none of the step's bonds was clearly changing. So the search was repeated from another seed. That gave a path whose saddles and end reach +0.52 eV, and whose reaction energy is +0.35 eV. It may have had no saddle, or a higher start. It was less sound or not clearly better, so this record gives the first. The first's reaction energy is +1.37 eV.", "No rate is given, since the barrier or the vibrations that were calculated don't support one."], "states": {"about": "All of these are r²SCAN+rVV10's, unless a key names another method. An atom's number is its place in the cell, and a bonded neighbour is any atom within about 1.3 times the sum of the covalent radii, which at a saddle can be a mere contact. Energies count from the surface before the step, with any arriving gas far away. An imaginary wavenumber is from DFT's curvature along a direction that the optimiser's model gave, so its size is a lower limit. Stiff vibrations are the harmonic ones above 1300 cm⁻¹, of the atoms around the reacting bonds alone. A slab's gap and edges are those of the whole thin slab at its k-points, surface states and underside included, so they aren't the material's own. Where a molecule has no bound empty level, its LUMO is a state of its box. The dipole is the whole cell's, and is positive where its positive end is on top.", "in_order": [{"state": "the surface before the step", "is": "a minimum", "bonded_neighbours_Å": {"Hf30": "F146 2.14, F133 2.14, F143 2.19, F127 2.23, F109 2.26, C163 2.17, C159 2.22", "F138": "Hf29 2.08, Hf32 2.09"}, "bader_charges_e": {"Hf30": 2.65, "F138": -0.75}, "gap_eV": {"r²SCAN+rVV10": 2.95, "HSE06-D3(BJ)": 4.02}, "band_edges_from_the_vacuum_eV": {"r²SCAN+rVV10": {"highest_filled": -7.46, "lowest_empty": -4.51}, "HSE06-D3(BJ)": {"highest_filled": -8.11, "lowest_empty": -4.1}}, "dipole_e_Å": 0.23}, {"state": "the arriving gas", "is": "a molecule of AlC₃H₉", "lengths_Å": {"Al167–C172": 1.95}, "bonded_neighbours_Å": {"Al167": "C168 1.95, C172 1.95, C176 1.95", "C172": "H174 1.09, H173 1.09, H175 1.10, Al167 1.95"}, "bader_charges_e": {"Al167": 2.35, "C172": -0.75}, "homo_lumo_gap_eV": {"r²SCAN+rVV10": 5.76, "HSE06-D3(BJ)": 6.42}}, {"state": "the adsorbed complex", "is": "a minimum off the path, the lowest that was found with the gas whole, which may lie at another site", "energy_eV": -1.41, "lengths_Å": {"Al167–C172": 1.94, "Al167–F139": 1.87, "C168–Hf21": 2.39}, "bonded_neighbours_Å": {"Hf21": "F139 2.03, F126 2.03, F127 2.05, F140 2.05, F111 2.06, F114 2.09, H170 2.34, C168 2.39", "F139": "Al167 1.87, Hf21 2.03", "Al167": "F139 1.87, C176 1.94, C172 1.94, C168 2.15", "C168": "H171 1.09, H169 1.10, H170 1.11, Al167 2.15, Hf21 2.39", "C172": "H174 1.09, H175 1.09, H173 1.09, Al167 1.94"}, "bader_charges_e": {"Hf21": 2.86, "F139": -0.82, "Al167": 2.41, "C168": -0.75, "C172": -0.77, "sum over the atoms from the gas": 0.26}, "gap_eV": {"r²SCAN+rVV10": 2.93, "HSE06-D3(BJ)": 3.99}, "dipole_e_Å": 0.56, "other_bonds_since_the_reactants": "Hf21–C168, Hf21–H170 and F139–Al167 formed"}, {"state": "the path's start", "is": "a minimum", "energy_eV": -0.81, "lengths_Å": {"C172–Hf30": 3.92, "Al167–F138": 3.81, "Al167–C172": 2.01}, "other_bonds_since_the_reactants": "F148–Al167 formed"}, {"state": "the saddle", "is": "a saddle", "energy_eV": 0.37, "lengths_Å": {"C172–Hf30": 2.27, "Al167–F138": 2.94, "Al167–C172": 3.5}, "angles_deg": {"Al167–C172–Hf30": 122, "C172–Al167–F138": 60}, "imaginary_wavenumber_per_cm": 79, "bonded_neighbours_Å": {"Hf30": "F133 2.18, F143 2.22, F127 2.35, F146 2.44, F109 2.47, C163 2.22, C159 2.24, C172 2.27", "F138": "Hf32 2.05, Hf29 2.11", "Al167": "F148 1.82, C168 1.92, C176 1.92", "C172": "H173 1.09, H175 1.10, H174 1.10, Hf30 2.27"}, "bader_charges_e": {"Hf30": 2.5, "F138": -0.76, "Al167": 2.4, "C172": -0.38}, "gap_eV": {"r²SCAN+rVV10": 1.87, "HSE06-D3(BJ)": 2.88}, "dipole_e_Å": 0.49, "other_bonds_since_the_reactants": "F148–Al167 formed"}, {"state": "intermediate 1", "is": "a minimum", "energy_eV": -0.51, "lengths_Å": {"C172–Hf30": 2.61, "Al167–F138": 3.36, "Al167–C172": 5.33}, "other_bonds_since_the_reactants": "Hf24–C172, F145–Al167 and F148–Al167 formed"}, {"state": "the path's end", "is": "no minimum, but the point to which the atoms were dragged", "energy_eV": -0.2, "lengths_Å": {"C172–Hf30": 2.52, "Al167–F138": 2.27, "Al167–C172": 5.13}, "other_bonds_since_the_reactants": "Hf24–C172, F145–Al167 and F148–Al167 formed"}, {"state": "the surface after the step", "is": "a minimum", "lengths_Å": {"C172–Hf30": 3.9}, "stiff_vibrations_per_cm": [1432, 1449, 2999, 3058, 3101], "bonded_neighbours_Å": {"Hf30": "F143 2.03, F133 2.21, F127 2.23, F109 2.24, F146 2.25, C163 2.17, C159 2.22", "C172": "H174 1.09, H175 1.10, H173 1.10, Hf24 2.22"}, "bader_charges_e": {"Hf30": 2.65, "C172": -0.48}, "gap_eV": {"r²SCAN+rVV10": 2.68, "HSE06-D3(BJ)": 3.74}, "band_edges_from_the_vacuum_eV": {"r²SCAN+rVV10": {"highest_filled": -7.26, "lowest_empty": -4.59}, "HSE06-D3(BJ)": {"highest_filled": -7.91, "lowest_empty": -4.18}}, "dipole_e_Å": 0.16, "other_bonds_since_the_reactants": "Hf24–C172 formed"}, {"state": "the leaving gas", "is": "a molecule of AlC₂H₆F", "lengths_Å": {"Al167–F138": 1.66}, "bonded_neighbours_Å": {"F138": "Al167 1.66", "Al167": "F138 1.66, C176 1.94, C168 1.94"}, "bader_charges_e": {"F138": -0.89, "Al167": 2.41}, "homo_lumo_gap_eV": {"r²SCAN+rVV10": 6.15, "HSE06-D3(BJ)": 6.69}}]}, "structures": {"about": "Positions in Å of the reacting groups and the atoms that hold them, with the vacuum along +z. The minima and saddles are r²SCAN+rVV10's. The slab is periodic in its plane, so two bonded atoms may be printed a cell apart.", "the path's start": "Hf24 2.97 2.62 17.84; Hf29 2.63 10.12 16.99; Hf30 4.28 6.45 18.00; Hf32 -0.91 8.07 16.95; F109 5.45 6.14 16.11; F127 5.77 8.11 18.06; F133 3.50 8.28 17.15; F138 0.89 8.99 17.42; F143 3.43 4.52 18.37; F146 2.83 5.99 16.42; F148 -1.08 8.14 18.90; C159 6.09 5.46 18.84; C163 3.64 7.19 19.93; Al167 -0.42 7.09 20.45; C168 0.54 8.53 21.37; H169 1.13 9.17 20.70; H170 -0.17 9.19 21.88; H171 1.23 8.16 22.13; C172 0.68 5.78 19.39; H173 1.47 5.40 20.04; H174 0.09 4.92 19.06; H175 1.19 6.21 18.51; C176 -2.08 6.38 21.21; H177 -2.74 5.94 20.46; H178 -1.86 5.58 21.93; H179 -2.65 7.14 21.74", "the saddle": "Hf24 2.99 2.60 17.82; Hf29 2.67 10.11 16.93; Hf30 4.14 6.55 18.27; Hf32 -0.92 8.10 16.91; F109 5.54 6.05 16.30; F127 5.80 8.21 18.01; F133 3.53 8.32 17.15; F138 0.90 9.00 17.26; F143 3.48 4.44 18.23; F146 2.84 6.02 16.28; F148 -0.80 8.49 18.96; C159 5.85 5.34 19.10; C163 4.31 7.61 20.22; Al167 0.31 9.35 20.12; C168 0.23 11.26 19.93; H169 0.22 11.57 18.88; H170 -0.65 11.69 20.40; H171 1.11 11.70 20.39; C172 2.00 6.49 19.02; H173 1.88 6.00 19.99; H174 1.28 6.02 18.33; H175 1.70 7.53 19.16; C176 0.67 8.26 21.66; H177 0.24 7.26 21.57; H178 1.75 8.14 21.81; H179 0.26 8.74 22.55", "the surface after the step": "Hf24 2.83 2.71 17.95; Hf29 2.72 10.21 16.81; Hf30 4.31 6.50 18.02; Hf32 -1.10 8.04 16.96; F109 5.47 6.11 16.15; F127 5.71 8.22 18.10; F133 3.47 8.40 17.27; F143 3.88 4.51 18.03; F146 2.78 6.10 16.41; F148 -0.61 8.26 18.75; C159 6.08 5.74 19.12; C163 3.18 7.01 19.81; C172 1.41 4.07 18.98; H173 1.86 4.32 19.95; H174 0.43 3.64 19.20; H175 1.24 5.04 18.48"}, "notes_on_the_results": {"doubts": ["The path's start lies 0.60 eV above the adsorbed complex. No path up to it was converged, so a higher saddle may lie there.", "At the saddle none of the step's own bonds is clearly forming or breaking: each is either well beyond a bond's length or little changed by the unstable mode, in which F145 moves most. So it's either a very loose saddle or that of another motion on the way, such as a group's turning. Values that rest on it are this path's, and a better path may lie lower.", "DFT also converged a saddle 0.42 eV lower, on a proposed path that the kept run didn't follow. That may belong to only a part of the step or lead to a poorer product, or the barrier may be that much lower.", "In the adsorbed complex, from which the barrier counts, the gas is bonded to Hf21 and F139 and not to the reacting site. In r²SCAN+rVV10 0.60 eV of that value is its move from there to the path's start.", "This path leaves the surface 0.41 eV above its lowest form, so its reaction energy, and any rise to its products, overstate what the exchange has to cost."]}, "run_times": ["search for low forms with the learned potential PET-MAD and D3(BJ), 3 runs (163 to 169 atoms): 2,060 to 8,817 s each on 16 vCPUs (AMD EPYC, Intel Xeon).", "r²SCAN+rVV10 relaxation, with the learned potential PET-MAD choosing the steps, 18 runs (160 to 179 atoms): 63 to 528 s each on 16 vCPUs (AMD EPYC, Intel Xeon).", "r²SCAN+rVV10 single point, with a search for lower electronic states, 25 runs (160 to 179 atoms): 189 to 882 s each on 16 vCPUs (AMD EPYC, AMD EPYC 9755, Intel Xeon, Intel Xeon 6975P-C).", "search for a molecule's low forms with the learned potential OrbMol-v2, 2 runs (10 to 13 atoms): 18 s each on 8 vCPUs (AMD EPYC).", "search for the step's paths with the learned potential PET-MAD and D3(BJ), 2 runs (179 atoms): 11,274 to 13,999 s each on 16 vCPUs (AMD EPYC, Intel Xeon).", "r²SCAN+rVV10 relaxation of a molecule in the DFT code, with the learned potential PET-MAD choosing the steps, 4 runs (10 to 13 atoms): 21 to 46 s each on 8 vCPUs (AMD EPYC, AMD EPYC 9755, Intel Xeon).", "r²SCAN+rVV10 single point of a molecule in the DFT code, with a search for lower electronic states, 6 runs (10 to 13 atoms): 26 to 50 s each on 8 vCPUs (AMD EPYC, AMD EPYC 9755).", "r²SCAN+rVV10 search for saddles and their ends in the DFT code, with the learned potential PET-MAD choosing the steps, 2 runs (179 atoms): 1,956 to 12,192 s each on 16 vCPUs (AMD EPYC, Intel Xeon).", "rev-vdW-DF2 single point of a molecule in the DFT code, with a search for lower electronic states, 5 runs (10 to 13 atoms): 19 to 68 s each on 8 vCPUs (AMD EPYC, Intel Xeon).", "RPBE single point of a molecule in the DFT code, with a search for lower electronic states, 5 runs (10 to 13 atoms): 11 to 38 s each on 8 vCPUs (AMD EPYC, Intel Xeon).", "HSE06-D3(BJ) single point of a molecule in the DFT code, with a search for lower electronic states, 5 runs (10 to 13 atoms): 29 to 84 s each on 8 vCPUs (AMD EPYC, Intel Xeon).", "ωB97M-V single point of a molecule in the DFT code, with a search for lower electronic states, 3 runs (10 to 13 atoms): 96 to 118 s each on 8 vCPUs (AMD EPYC, Intel Xeon).", "rev-vdW-DF2 single point, with a search for lower electronic states, 4 runs (160 to 169 atoms): 76 to 406 s each on 16 vCPUs (AMD EPYC, Intel Xeon).", "RPBE single point, with a search for lower electronic states, 4 runs (160 to 169 atoms): 57 to 110 s each on 16 vCPUs (AMD EPYC, Intel Xeon).", "HSE06-D3(BJ) single point, with a search for lower electronic states (166 atoms): 29 s on one H100.", "ωB97M-V single point, with a search for lower electronic states (166 atoms): 71 s on one H100.", "rev-vdW-DF2 single points on 3 structures in the DFT code, with a search for lower electronic states (179 atoms): 522 s on 16 vCPUs (AMD EPYC).", "RPBE single points on 3 structures in the DFT code, with a search for lower electronic states (179 atoms): 413 s on 16 vCPUs (Intel Xeon).", "HSE06-D3(BJ) single points on 3 structures in the DFT code, with a search for lower electronic states (179 atoms): 93 s on one H100.", "ωB97M-V single points on 3 structures in the DFT code, with a search for lower electronic states (179 atoms): 236 s on one H100.", "r²SCAN+rVV10 force constants by finite differences in the DFT code, 9 runs (166 to 179 atoms): 492 to 3,280 s each on 16 vCPUs (AMD EPYC, AMD EPYC 9755, Intel Xeon, Intel Xeon 6975P-C).", "r²SCAN+rVV10 force constants by finite differences in the DFT code, 3 runs (10 to 13 atoms): 290 to 507 s each on 8 vCPUs (AMD EPYC, AMD EPYC 9755).", "rev-vdW-DF2 single points on 4 structures in the DFT code, with a search for lower electronic states (179 atoms): 704 s on 16 vCPUs (AMD EPYC 9755).", "RPBE single points on 4 structures in the DFT code, with a search for lower electronic states (179 atoms): 494 s on 16 vCPUs (Intel Xeon 6975P-C).", "HSE06-D3(BJ) single points on 4 structures in the DFT code, with a search for lower electronic states (179 atoms): 112 s on one H100.", "ωB97M-V single points on 4 structures in the DFT code, with a search for lower electronic states (179 atoms): 300 s on one H100.", "search for bound states with the learned potential PET-MAD and D3(BJ) (179 atoms): 510 s on 16 vCPUs (AMD EPYC).", "HSE06-D3(BJ) single point, with a search for lower electronic states, 3 runs (160 to 169 atoms): 26 to 31 s each on one H200.", "ωB97M-V single point, with a search for lower electronic states, 3 runs (160 to 169 atoms): 72 to 82 s each on one H200.", "r²SCAN+rVV10 relaxation of a molecule in the DFT code, with the learned potential OrbMol-v2 choosing the steps, 2 runs (10 to 13 atoms): 20 to 28 s each on 16 vCPUs (AMD EPYC).", "a run of the DFT code that needed more memory, 2 runs (10 to 13 atoms): 31 to 49 s each on 8 vCPUs (AMD EPYC).", "ωB97M-V single point of a molecule in the DFT code, with a search for lower electronic states, 2 runs (10 to 13 atoms): 19 s each on one H200."]}